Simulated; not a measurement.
{"formula": "La2Ir3AuSi4", "space_group": "P-4m2", "property": "Mössbauer parameters", "of": {"nucleus": "197Au"}, "method": {"name": "r²SCAN", "program": "dft", "known_error": "Those of linear gold(I) were 11 to 38% too small, and those of square-planar gold(III) up to 1.9 mm/s off, most of all where the measured one is near zero."}, "notes": ["Spin–orbit coupling is left out, which can move the gradients at and beside Ir and Au. In our tests it moved some heavy elements' by next to nothing, and Bi's in Bi₂Se₃ by over half.", "The line was fitted to shifts from −1.47 to +2.45 mm/s, so one outside that range may be further off."], "structure": {"cell": {"a": 4.267, "c": 9.962}, "sites": [["La", "2g", 0, 0.5, 0.2598], ["Ir", "1a", 0, 0, 0], ["Ir", "2g", 0, 0.5, 0.6218], ["Au", "1b", 0.5, 0.5, 0], ["Si", "1c", 0.5, 0.5, 0.5], ["Si", "1d", 0, 0, 0.5], ["Si", "2g", 0, 0.5, 0.8627]], "relaxed_in": "r²SCAN", "starting_structure": "a calculated one from the Alexandria database"}, "values": {"sites": {"Au": {"isomer_shift_mm_per_s": null, "quadrupole_splitting_mm_per_s": 0.9, "Vzz_1e21_V_per_m2": 8.53, "asymmetry": 0, "Vzz_axis": "along c"}}}, "ground_state": {"method": "r²SCAN", "program": "dft", "energy_above_hull_meV_per_atom": 71, "magnetic_order": "none"}, "notes_on_the_results": {"notes": ["The parameters are for atoms at rest. Velocities are for the γ ray of 77.3 keV. The splitting has the sign of eQVzz, for the ground level's tabulated quadrupole moment Q of +547 mb (Stone, IAEA, INDC(NDS)-0833, 2021).", "At Au the isomer shift comes out as +2.52 mm/s.", "At Au, a coarser mesh of k-points changes the quadrupole splitting by 0.05 mm/s.", "By Löwdin's projections in the DFT code, Au's d orbitals hold 9.52 electrons, and dxy + dx²−y² − (dxz + dyz)/2 − dz² is +0.01, with z along the axis of Vzz. These counts move charge from anions to cations, so they compare only between sites with like neighbours, and to about 0.03 electron. A positive imbalance makes Vzz more positive, but uneven p orbitals, which aren't counted, often outweigh it.", "The isomer shift is against a source in Pt, from the density at the nucleus by a straight line that is fitted to the measured shifts of 12 sites. It misses those by nearly a fifth of their range, so the shift isn't given as a value."]}, "run_times": {"this_property": ["r²SCAN single point with electric field gradients (10 atoms, 2,250 k-points): 2.7 min on 4 vCPUs (Intel Xeon).", "r²SCAN single point with electric field gradients on a coarser k-mesh as a check (10 atoms, 1,024 k-points): 66 s on 4 vCPUs (Intel Xeon).", "r²SCAN single point (10 atoms, 486 k-points): 30 s on 4 vCPUs (AMD EPYC).", "Together these used 17 vCPU-minutes."]}}